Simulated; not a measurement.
{"formula": "MgB2C2", "space_group": "Cmce", "property": "point defect", "of": {"defect": "C on B's site", "site": ["B", "8e", 0.25, 0.0941, 0.25]}, "method": {"name": "DD-RSH-CAM supercell at one k-point, with the atoms held where r²SCAN left them after a search in PBEsol, and corrected for its size", "program": "VASP 6.6.1, with our DFT code for the band gap and the permittivities, and pydefect 0.10.1 for the correction", "known_error": "This sort of defect wasn't checked systematically, but donors' levels deeper than 0.1 eV were 0.4 eV from measured ones on average, and anion vacancies' 0.2 eV."}, "notes": ["The remaining notes are on the crystal's structure and ground state.", "The gap in r²SCAN is typically 20 to 30% too narrow, by our tests."], "caution": "Some of these results are doubtful; see the notes after them.", "structure": {"cell": {"a": 10.881, "b": 9.429, "c": 7.413}, "sites": [["Mg", "8d", 0.1523, 0, 0], ["Mg", "8f", 0, 0.221, 0.4893], ["B", "8e", 0.25, 0.0941, 0.25], ["B", "8f", 0, 0.0883, 0.2242], ["B", "16g", 0.1278, 0.1592, 0.7448], ["C", "8e", 0.25, 0.4267, 0.25], ["C", "8f", 0, 0.0795, 0.7696], ["C", "16g", 0.1245, 0.1746, 0.2238]], "relaxed_in": "r²SCAN", "starting_structure": "a calculated one from the Materials Project"}, "values": {}, "ground_state": {"method": "r²SCAN", "program": "our DFT code", "energy_above_hull_meV_per_atom": 0, "magnetic_order": "none"}, "notes_on_the_results": {"notes": ["Charges from +1 to −1 were calculated, in a supercell of 120 atoms whose images lie 10.3 Å apart. There, at one mean-value k-point, away from Γ, VASP relaxed eight defect structures with PBEsol, and then, with r²SCAN, the best at each charge that the defect held. A relaxation stops, often at its first step in the second functional, once it is predicted to gain under 4 meV more in the first or 8 meV in the second, and that gain is counted. One that runs out of steps may have up to 50 meV left. The size correction (after Kumagai and Oba) uses a static permittivity of 9.4 to 14.5 by axis. Of three sites it is on the one that is lowest at a charge of +1, by 0.09 and 0.26 eV in PBEsol. Its other charges were started only there, and on another site its levels may differ.", "VASP then ran DD-RSH-CAM on three of the defect's structures and on the perfect cell, with the atoms held. Those are the states that were stable in r²SCAN or might become so, and the hybrid hasn't tested any other charge. The valence-band top is the perfect cell's highest level, moved by r²SCAN's step from its k-point to the true top, and the gap of 2.0 eV is DD-RSH-CAM's by our DFT code. DD-RSH-CAM's share of exact exchange falls from 100% at short range to 12% at long range, which is the inverse of the crystal's electronic permittivity, and is half way between at 0.4 Å.", "Its levels in DD-RSH-CAM aren't settled, since at a charge of 0 and −1 a carrier has a wide orbital, which in so small a cell gains up to 0.2 eV too much by exchange with itself.", "Counting from the valence-band top, the study from r²SCAN's energies, in HSE06's gap of 1.9 eV, has (+1/0) at 1.58 eV. That puts (+1/0) 0.32 eV below HSE06's conduction-band bottom.", "These further numbers aren't settled. By DD-RSH-CAM's own states, at +1, 0 and −1, (+1/0) lies 0.67 eV below the conduction-band bottom, and (0/−1) lies 0.21 eV below the conduction-band bottom. The energy of so spread an electron depends on the cell. At its one k-point, the perfect crystal's lowest empty level lies 0.07 eV above the conduction-band bottom, and the electron gains up to 0.21 eV by exchange with itself."]}, "run_times": {"this_property": ["Our DFT code, r²SCAN DFPT permittivity and Born charges with their ground state (40 atoms, 72 k-points, further k-points of its own for the field's response): 77 s on 16 vCPUs (AMD EPYC).", "Our DFT code, RPA@r²SCAN dielectric matrix at one q-point with its ground state (40 atoms, 2 k-points, 1,586 empty bands, 150 eV screening cutoff): 65 s on 16 vCPUs (AMD EPYC).", "Our DFT code, DD-RSH-CAM single point (40 atoms, 48 k-points): 2.9 min on 16 vCPUs (AMD EPYC).", "Our DFT code, DD-RSH-CAM's screened stand-in single point with band energies (40 atoms, 48 k-points, bands at 3 k-points): 2.8 min on 16 vCPUs (AMD EPYC).", "Our DFT code, r²SCAN single point (40 atoms, 32 k-points): 12 s on 4 vCPUs (AMD EPYC).", "Our DFT code, HSE06 single point with band energies (40 atoms, 48 k-points, bands at 3 k-points): 4.1 min on 16 vCPUs (AMD EPYC).", "Our DFT code, r²SCAN single point with band energies (40 atoms, 48 k-points, bands at 4 k-points): 7 s on 16 vCPUs (AMD EPYC).", "Our DFT code, r²SCAN DFPT Γ-point phonons, permittivity and Born charges with their ground state (40 atoms, 72 k-points, further k-points of its own for the field's response): 3.1 min on 16 vCPUs (AMD EPYC).", "pydefect, finite-size charge corrections, 10 runs: 2 to 3 s each on 4 vCPUs, summing to 25 s.", "Its runs, timed or not, include those on the perfect crystal, and the semilocal search for the defect's structures."]}}